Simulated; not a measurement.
{"formula": "MnV2O4", "space_group": "Fd-3m", "property": "relaxed structure and ground state", "method": {"name": "vdW-DF3-opt2", "program": "VASP 6.6.1", "in_general": "The crystal is relaxed with density functional theory in VASP, a plane-wave PAW code, using vdW-DF3-opt2, a nonlocal van der Waals functional, with spin. DFT starts from a learned potential's guess (PET-MAD or PET-OMat) where that lies near the starting structure, and from the starting structure too where the guess goes far. A few collinear magnetic orders are tried wherever a moment survives, and the relaxation keeps the starting symmetry unless such an order lowers it. All this is at 0 K, for perfectly ordered crystals, without zero-point energy, spin–orbit coupling or a Hubbard U. VASP gives the energies, forces and stresses, and our own optimiser moves the atoms and the cell, with the stress corrected for the finite cutoff.", "caveats": ["This functional's exchange is a GGA's, which makes a magnetic insulator's gap far too narrow, or closes it. In our test rev-vdW-DF2 gave NiCl₂ 1.0 eV, where HSE06 gave 4.2.", "The ground state's runs didn't search the filling of the open d or f shell, so a state of lower energy, perhaps with a gap, may have been missed."]}, "notes": ["This functional's exchange is a GGA's, which makes a magnetic insulator's gap far too narrow, or closes it. In our test rev-vdW-DF2 gave NiCl₂ 1.0 eV, where HSE06 gave 4.2."], "values": {"volume_Å3_per_atom": 10.56, "density_g_per_cm3": 4.96, "formation_energy_eV_per_atom": -2.208, "band_gap_eV": 0.0, "magnetic_order": "antiferromagnetic", "net_spin_moment_μB_per_formula_unit": 0.0, "largest_atomic_spin_moment_μB": 3.62}, "structure": {"origin_choice": 2, "cell": {"a": 8.395}, "sites": [["Mn", "8a", 0.125, 0.125, 0.125], ["V", "16d", 0.5, 0.5, 0.5], ["O", "32e", 0.2605, 0.2605, 0.2605]], "relaxed_in": "vdW-DF3-opt2", "starting_structure": "a measured one from the Crystallography Open Database", "before_relaxation": {"space_group": "Fd-3m", "origin_choice": 2, "cell": {"a": 8.52}, "sites": [["Mn", "8a", 0.125, 0.125, 0.125], ["V", "16d", 0.5, 0.5, 0.5], ["O", "32e", 0.2633, 0.2633, 0.2633]]}}, "measured": ["Measured at an unlisted temperature: a = 8.520 Å (Comptes Rendus Hebdomadaires des Seances de l'Academie des Sciences 255, 2244, 1962; COD 9014940). The relaxed volume is 4.3% smaller. In the measured cell, the relaxed fractional coordinates put every atom within 0.05 Å of its measured place."], "notes_on_the_results": {"notes": ["Relaxed MnV₂O₄: space group Fd-3m, 14 atoms in the primitive cell, 10.56 Å³ per atom, 4.96 g/cm³", "Neighbours: Mn has 4 O at 1.97 Å [MnO₄ tetrahedron]. V has 6 O at 2.01 Å [VO₆ octahedron, angles 85 to 95°]. O has 1 Mn at 1.97 Å and 3 V at 2.01 Å. The shortest V–V distance is 2.97 Å, Mn–V 3.48 Å and Mn–Mn 3.63 Å.", "Formation energy: −2.208 eV per atom, from antiferromagnetic fcc Mn (space group Fm-3m, not its usual form), bcc V (space group Im-3m) and O₂ molecules.", "Magnetism: undecided, since the lowest states are too close to rank with confidence. One has a net moment of 4.7 μB per formula unit, and the results here are for another, which is antiferromagnetic, with no net moment. Spins are opposed in 2/3 of the V–V pairs at 2.97 Å and in half of the Mn–V pairs at 3.48 Å. The spins form (100) layers 1.0 Å apart, two up and two down. The moments within atomic spheres, whose radii are about 0.4 of each atom's shortest bond and so grow with it, are Mn ±3.62, V ±1.28, O ±0.03 μB.", "This is the lowest state found from 12 collinear starts. On the structure relaxed from parallel spins, rougher runs with fewer k-points give the states these energies in meV per Mn or V atom, by the share of pairs that are opposed: Mn opposed to V (none of V–V at 2.99 Å, all of Mn–V at 3.51 Å and none of Mn–Mn at 3.66 Å), −113; half of V–V at 2.99 Å, 3/4 of Mn–V at 3.51 Å and none of Mn–Mn at 3.66 Å, −104; 2/3 of V–V at 2.99 Å, half of Mn–V at 3.51 Å and none of Mn–Mn at 3.66 Å, −93; this order (2/3 of V–V at 2.99 Å, half of Mn–V at 3.51 Å and all of Mn–Mn at 3.66 Å), −90; parallel, 0. With each relaxed and with the full k-points, this state lies 119 meV per Mn or V atom below parallel spins. The order that is lowest in the list ends 1.7 meV per Mn or V atom above this one. Some spins of a parallel start on this state's own structure turned over or shrank. The list leaves out further states, from −80 up.", "This order strains the crystal by up to 0.9% and shifts atoms by up to 0.08 Å, which is averaged out in the structure above. Before that averaging, V has 6 O at 1.99 to 2.04 Å.", "Band gap (vdW-DF3-opt2): none, so it is a metal. The density of states at the Fermi level, averaged over about 0.1 eV, is 0.71 per eV per atom."]}, "run_times": {"this_calculation": ["VASP, vdW-DF3-opt2 single point, 19 runs (14 atoms, spin-polarised): from 54 s (3×3×3 k-mesh, light settings) to 6.0 min (7×7×7 k-mesh) on 16 vCPUs, summing to 51 min.", "VASP, vdW-DF3-opt2 single point, 3 runs (28 atoms, spin-polarised, light settings): from 2.8 min to 5.3 min (both of those: 64 k-points) on 32 vCPUs (Intel Xeon), summing to 12 min.", "The learned potential PET-OMat, finite-difference Hessian to precondition DFT's relaxation, 4 runs (14 atoms): 8 to 10 s each on 4 vCPUs (Intel Xeon), summing to 35 s.", "VASP, vdW-DF3-opt2 relaxation, 4 runs (14 atoms, 5×5×5 k-mesh, spin-polarised): from 3.6 min (4 steps) to 23 min (7 steps) on 16 vCPUs, summing to 38 min.", "VASP, vdW-DF3-opt2 single point with band energies (14 atoms, 7×7×7 k-mesh, bands at 153 k-points, spin-polarised): 16 min on 16 vCPUs (AMD EPYC).", "Together these used 35 vCPU-hours."]}}